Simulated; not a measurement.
{"formula": "Ga3O3N", "space_group": "R-3m", "property": "relaxed structure and formation energy", "method": {"name": "r²SCAN", "program": "dft", "known_error": "On oxides and halides in our tests, it missed measured formation enthalpies by 0.07 eV per atom and volumes by 1% on average. Its competing phases and elements may have used any of our builds. Put on one zero, their energies agreed within 0.13 meV per atom in nine of ten, but about one magnetic run in fifty ended in another state."}, "notes": ["A learned potential took the relaxation's first steps, and DFT finished it. No distortion of lower symmetry was looked for, except any that an order of spins or orbitals brings, so the crystal may be unstable against one.", "The hull is built from a list of measured and predicted phases of these elements, in the same method. Most of those were relaxed by a learned potential and then loosely by DFT, which in a few left the potential's cell as it was.", "A label such as Ga1 counts that element's sites, in the structure's order.", "The formation energy is relative to α-Ga, O₂ molecules and N₂ molecules.", "The relaxed crystal is itself among the listed phases, one from the Materials Project.", "The gap in r²SCAN is typically 20 to 30% too narrow, by our tests."], "structure": {"cell": {"a": 5.841, "c": 14.555}, "sites": [["Ga", "3a", 0, 0, 0], ["Ga", "6c", 0, 0, 0.3631], ["Ga", "9d", 0.5, 0, 0.5], ["O", "18h", 0.1596, 0.8404, 0.0805], ["N", "6c", 0, 0, 0.2329]], "relaxed_in": "r²SCAN", "before_relaxation": {"source": "a calculated one from the Materials Project", "space_group": "R-3m", "cell": {"a": 5.914, "c": 14.721}, "sites": [["Ga", "3a", 0, 0, 0], ["Ga", "6c", 0, 0, 0.3628], ["Ga", "9d", 0.5, 0, 0.5], ["O", "18h", 0.1599, 0.8401, 0.0805], ["N", "6c", 0, 0, 0.2327]]}}, "values": {"formation_energy_eV_per_atom": -1.629, "energy_above_hull_meV_per_atom": 49, "cohesive_energy_eV_per_atom": 4.75, "band_gap_eV": 2.46, "gap_is_direct": true, "least_direct_gap_eV": 2.46, "density_g_per_cm3": 6.28, "volume_Å3_per_atom": 10.24, "magnetic_order": "none", "dimensions_of_bonding": 3, "is_polar": false, "nearest_neighbours_Å": {"Ga–N": 1.89, "Ga–O": 1.91}, "neighbours": {"Ga1": "6 O at 2.00 Å [GaO₆ octahedron]", "Ga2": "1 N at 1.89 Å and 3 O at 1.91 Å [GaNO₃ tetrahedron, angles 106 to 113°]", "Ga3": "2 N at 1.94 Å and 4 O at 2.07 Å [GaN₂O₄ octahedron, angles 85 to 95°]", "O": "4 Ga (1 at 1.91, 1 at 2.00 and 2 at 2.07 Å)", "N": "4 Ga (1 at 1.89 and 3 at 1.94 Å)"}, "shortest_distances_of_other_pairs_Å": {"Ga–Ga": 2.92}, "lowest_mixture_of_other_formulas": [{"formula": "Ga2O3", "space_group": "C2/m", "share_of_atoms": 0.714, "formation_energy_eV_per_atom": -2.087, "structure_is_from": "the Materials Project"}, {"formula": "GaN", "space_group": "P6_3mc", "share_of_atoms": 0.286, "formation_energy_eV_per_atom": -0.653, "structure_is_from": "the Materials Project"}], "energy_above_that_mixture_meV_per_atom": 49}, "notes_on_the_results": {"notes": ["Through its 6 O, Ga1 shares edges with 6 Ga, and corners with 6 Ga (Ga–O–Ga 121°). Through its 3 O and 1 N, Ga2 shares corners with 12 Ga (Ga–N/O–Ga 120 to 125°). Through its 4 O and 2 N, Ga3 shares edges with 6 Ga, and corners with 6 Ga (Ga–N/O–Ga 120 to 125°).", "Learned potentials relaxed some other structures of this formula and put them higher, and DFT didn't calculate them, so one may still be lower. The nearest are in space groups C2/m, Pm and P-6, and are estimated to lie about 10, 30 and 30 meV per atom higher.", "No moments survive from a start with parallel spins.", "The band gap is direct, at Γ."]}, "run_times": {"relaxation_and_ground_state": ["The learned potential PET-MAD, first guess at the structure, which DFT may not use (14 atoms): 11 s on 4 vCPUs (Intel Xeon).", "r²SCAN single point, 2 runs (14 atoms): 14 s (4×4×4 k-mesh, spin-polarised) and 28 s (320 k-points) on 4 vCPUs.", "r²SCAN relaxation (14 atoms, 4×4×4 k-mesh, 5 steps): 8 s on 4 vCPUs (Intel Xeon 6975P-C).", "r²SCAN single point with band energies, 2 runs (14 atoms, 4×4×4 k-mesh): 4 s (bands at 3 k-points) and 5 s (bands at 60 k-points) on 4 vCPUs.", "Together these used 4.7 vCPU-minutes."]}}